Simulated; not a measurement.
{"material": "amorphous Si₈₄Ba₁₆ oxide", "family": "silicate glasses and oxynitrides", "design": {"base": "Si", "second": "Ba", "second_percent": 16, "third": null, "third_percent": 0, "fourth": null, "fourth_percent": 0, "nitrogen": 0}, "nominal_atomic_percent": {"Ba": 5.63, "O": 64.79, "Si": 29.58}, "method": "One cell of this glass, which learned potentials quenched from the melt and DFT then relaxed. One cell's values scatter about the glass's. Springs kept the hot anions from pairing. So fast a quench leaves more disorder than a real glass has, and the composition may really crystallise or unmix. VASP then calculated the cells in r²SCAN+rVV10 at one k-point, without spin. A cell counts as relaxed if no force is over 0.15 eV/Å. A learned potential proposes how the ions follow a strain or a field, and directions in which it slides are pinned. That can leave one cell's modulus a fifth too high. The moduli are Voigt's averages, an upper bound. Neighbours are counted within 1.32 times the cation's usual distance to its three nearest anions, and their means are over the cations. The mean bond length averages each kind of bond's median. The formation energy is from the elements' crystals and molecules, whose runs had their own cutoff and k-meshes, with no correction. The electrons' responses are plain r²SCAN's. The spectrum is of independent electrons on a finer mesh, with the empty bands raised by HSE06's shift. Tauc's line is fitted where α is 30,000 to 200,000 per cm, and no gap is given where it ends well below the cells' lowest transitions. The index is at 633 nm, from ε∞ in a finite field, with that spectrum's dispersion.", "check_against_measurements": {"summary": "Against measurements on dense films and bulk glasses of oxides and oxynitrides, this method's mean error, and its root-mean-square error in a change, were: density 1% low and 5% (45 cases); Young's modulus 18% low and 21% (29 cases); index 1% high and 3% (34 cases); dielectric constant κ 3% low and 37% (76 cases); Tauc gap 13% low and 23% (31 cases, and 1 with no value). Over amorphous materials of all sorts, they were 1% high and 2% for 50 bond lengths, and 1% high and 13% for 53 coordination numbers. No formation energy or thermal conductivity was compared.", "properties": {"density": {"bar": "met", "least_change_taken_as_resolved": "12%"}, "Young's modulus": {"bar": "missed, with an error in a change of 21% (23% among films), against a bar of 11% and 64% for predicting no change", "least_change_taken_as_resolved": "26%"}, "refractive index": {"bar": "missed, with an error in a change of 4.1% among films, against a bar of 3.5% and 19% for predicting no change", "least_change_taken_as_resolved": "7%"}, "dielectric constant κ": {"bar": "missed, with an error in a change of 37% (45% among films), against a bar of 15% and 90% for predicting no change", "least_change_taken_as_resolved": "57%"}, "Tauc gap": {"bar": "missed, with an error in a change of 23%, against a bar of 9% and 39% for predicting no change", "least_change_taken_as_resolved": "26%"}, "mean bond length": {"bar": "missed, with an error in a change of 2.7% among films, against a bar of 2% and 22% for predicting no change", "least_change_taken_as_resolved": "4%"}, "mean coordination number": {"bar": "missed, with an error in a change of 13% (15% among films), against a bar of 10% and 69% for predicting no change", "least_change_taken_as_resolved": "17%"}}}, "atoms_in_the_cell": {"Ba": 5, "O": 65, "Si": 30}, "density_g_per_cm3": 2.745, "youngs_modulus_gpa": 47.316, "mean_coordination": 4.343, "mean_bond_length_angstrom": 1.875, "formation_energy_ev_per_atom": -3.021, "bulk_modulus_gpa": 29.804, "shear_modulus_gpa": 19.15, "failures": [], "structure_from_the_learned_potential": {"cubic_cell_side_angstrom": 11.744, "positions_angstrom": {"Ba": [[6.876, 6.006, 4.11], [1.288, 4.487, 9.097], [4.43, 9.435, 5.244], [10.994, 5.236, 5.116], [2.075, 0.892, 4.408]], "O": [[7.886, 10.721, 11.428], [7.639, 4.646, 8.72], [5.101, 5.024, 9.146], [7.822, 10.124, 8.934], [5.317, 10.761, 10.701], [6.131, 10.204, 1.449], [4.679, 0.549, 8.636], [0.77, 9.365, 10.57], [3.256, 8.719, 11.336], [5.399, 1.609, 6.324], [1.641, 8.728, 1.518], [5.591, 3.312, 1.308], [6.372, 8.538, 3.603], [8.47, 5.131, 6.123], [2.463, 7.624, 6.363], [9.357, 5.642, 3.09], [5.312, 2.46, 3.783], [0.461, 6.492, 7.599], [2.867, 0.919, 6.691], [0.73, 9.309, 7.493], [10.624, 1.924, 0.799], [3.991, 2.997, 7.99], [11.107, 11.221, 0.009], [3.658, 4.108, 2.941], [11.065, 9.875, 5.385], [3.576, 1.664, 1.868], [2.272, 7.918, 8.988], [7.348, 1.243, 4.752], [7.926, 0.033, 6.962], [2.303, 6.125, 1.869], [11.743, 1.445, 10.212], [1.936, 10.035, 4.772], [6.854, 5.678, 11.075], [0.152, 8.122, 3.594], [10.944, 2.458, 7.987], [8.824, 6.788, 0.736], [1.105, 4.778, 11.519], [9.646, 2.931, 10.31], [0.367, 2.682, 5.627], [3.488, 0.894, 10.983], [0.132, 10.398, 2.878], [1.35, 1.07, 0.772], [3.108, 10.89, 1.177], [11.39, 6.335, 1.47], [9.797, 1.446, 5.77], [10.872, 8.846, 0.935], [4.189, 8.686, 2.135], [3.43, 5.294, 7.057], [5.971, 4.464, 6.717], [6.207, 0.936, 0.416], [6.343, 7.502, 1.184], [8.097, 2.641, 0.735], [9.87, 9.329, 10.366], [4.595, 6.741, 5.106], [10.045, 10.268, 7.69], [7.906, 2.678, 7.026], [2.237, 5.568, 4.645], [4.858, 11.702, 4.321], [9.383, 0.592, 9.109], [9.918, 4.456, 0.706], [2.953, 10.485, 9.499], [6.37, 3.16, 10.56], [0.111, 0.209, 6.815], [0.97, 4.32, 2.608], [7.504, 8.173, 10.659]], "Si": [[3.237, 6.308, 5.759], [11.672, 0.966, 0.036], [4.665, 4.435, 7.681], [11.418, 10.374, 6.879], [1.372, 7.796, 7.6], [5.839, 8.753, 2.137], [8.216, 1.386, 6.105], [6.567, 2.504, 0.284], [4.16, 1.464, 7.371], [9.829, 5.822, 1.587], [2.369, 5.057, 3.101], [0.188, 8.909, 2.133], [11.231, 1.716, 6.506], [11.117, 9.679, 11.308], [5.704, 1.204, 4.769], [9.569, 3.0, 0.206], [10.383, 1.824, 9.375], [3.084, 9.251, 1.116], [8.788, 11.145, 8.154], [6.38, 11.097, 0.142], [0.488, 9.618, 4.308], [0.944, 5.369, 1.221], [6.514, 4.643, 9.888], [7.392, 7.026, 0.048], [7.588, 4.27, 7.117], [2.301, 9.11, 10.08], [8.272, 9.552, 10.373], [2.917, 0.687, 0.737], [4.538, 2.853, 2.44], [4.116, 11.539, 9.927]]}}, "structure_relaxed_by_dft": {"cubic_cell_side_angstrom": 11.584, "positions_angstrom": {"Ba": [[6.747, 5.877, 4.002], [1.222, 4.53, 8.805], [4.313, 9.445, 5.149], [10.814, 5.544, 5.066], [1.871, 1.071, 4.32]], "O": [[7.812, 10.496, 11.208], [7.453, 4.564, 8.562], [4.862, 4.626, 8.902], [7.798, 9.996, 8.687], [5.257, 10.57, 10.54], [6.069, 9.948, 1.407], [4.571, 0.499, 8.512], [0.707, 8.971, 10.488], [3.178, 8.457, 11.295], [5.634, 1.222, 6.171], [1.526, 8.618, 1.677], [5.367, 3.24, 1.256], [6.357, 8.376, 3.621], [8.371, 5.161, 6.027], [2.456, 7.592, 6.244], [9.197, 5.988, 3.053], [5.295, 2.384, 3.782], [0.348, 6.603, 7.407], [3.176, 0.368, 6.241], [0.921, 9.375, 7.429], [10.323, 1.702, 0.877], [3.862, 2.735, 7.368], [10.91, 10.941, 11.446], [3.56, 3.989, 3.056], [10.835, 10.02, 5.522], [3.438, 1.585, 1.959], [2.298, 7.736, 8.864], [7.542, 1.32, 4.508], [8.262, 0.065, 6.698], [2.317, 5.966, 1.713], [11.474, 1.462, 10.113], [1.776, 10.067, 4.675], [6.485, 5.533, 10.85], [11.535, 8.113, 3.72], [10.674, 2.62, 7.994], [8.677, 6.454, 0.446], [1.002, 4.632, 11.26], [9.485, 3.098, 10.376], [0.664, 3.019, 5.924], [3.455, 0.884, 10.9], [11.474, 10.338, 2.874], [1.253, 0.953, 0.795], [3.064, 10.669, 1.211], [11.268, 6.323, 1.373], [9.956, 1.738, 5.56], [10.563, 8.697, 1.005], [4.125, 8.482, 2.223], [3.324, 5.176, 6.842], [5.889, 4.333, 6.478], [6.178, 0.859, 0.494], [6.281, 7.286, 1.22], [7.891, 2.756, 0.89], [9.67, 8.922, 10.194], [4.527, 6.676, 4.955], [10.255, 10.484, 8.029], [7.912, 2.664, 6.849], [2.105, 5.621, 4.505], [5.27, 11.362, 3.918], [8.987, 0.838, 9.127], [9.928, 4.266, 1.163], [2.835, 10.301, 9.497], [6.275, 2.968, 10.384], [0.315, 0.491, 6.811], [0.91, 4.241, 2.529], [7.224, 8.002, 10.417]], "Si": [[3.17, 6.265, 5.605], [11.416, 0.852, 0.048], [4.53, 4.204, 7.355], [11.444, 10.499, 6.955], [1.39, 7.803, 7.475], [5.785, 8.554, 2.174], [8.38, 1.463, 5.875], [6.429, 2.437, 0.319], [4.262, 1.163, 7.048], [9.7, 5.832, 1.563], [2.301, 4.989, 3.02], [0.032, 8.813, 2.206], [11.23, 1.992, 6.556], [10.879, 9.37, 11.143], [5.912, 1.052, 4.551], [9.414, 2.965, 0.43], [10.105, 1.981, 9.377], [2.996, 9.031, 1.223], [8.788, 11.145, 8.121], [6.326, 10.875, 0.146], [0.293, 9.659, 4.339], [0.902, 5.25, 1.115], [6.292, 4.441, 9.684], [7.18, 6.823, 11.54], [7.495, 4.227, 6.955], [2.258, 8.87, 10.024], [8.109, 9.317, 10.132], [2.833, 0.618, 0.788], [4.443, 2.765, 2.484], [4.031, 11.355, 9.828]]}}, "run_times": ["melt and quench on the learned potential PET-MAD-S 1.6 (with VASP's single points, to correct its pressure), 6 runs (99 to 102 atoms): 5,795 to 7,757 s each on 4 vCPUs (AMD EPYC).", "r²SCAN+rVV10 relaxation in VASP, 6 runs (99 to 102 atoms): 391 to 1,772 s each on 16 vCPUs (AMD EPYC).", "r²SCAN response to a field in VASP, 4 runs (99 to 102 atoms): 1,266 to 2,093 s each on 16 vCPUs (AMD EPYC, Intel Xeon).", "r²SCAN+rVV10 force constants in VASP, 4 runs (99 to 102 atoms): 465 to 1,018 s each on 16 vCPUs (AMD EPYC, Intel Xeon).", "r²SCAN+rVV10 elastic constants in VASP, 6 runs (99 to 102 atoms): 881 to 1,642 s each on 16 vCPUs (AMD EPYC).", "HSE06 levels in VASP, 4 runs (99 to 102 atoms): 195 to 243 s each on 16 vCPUs (AMD EPYC, Intel Xeon).", "r²SCAN optical spectrum in VASP, 4 runs (99 to 102 atoms): 498 to 1,015 s each on 16 vCPUs (AMD EPYC, Intel Xeon).", "r²SCAN response to a field in VASP (again, by damped steps, as the Born charges had missed their sum rule) (99 atoms): 2,363 s on 16 vCPUs (AMD EPYC)."]}